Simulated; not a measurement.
{"property": "capture of carriers at a defect's level", "host": "β-Si₃N₄", "formula": "Si3N4", "space_group": "P6_3/m", "defect": "C on a site of Si next to an interstitial O", "symbol": "C_Si–O_i", "level": "(+2/+1)", "method": "Every value is calculated by DFT, and not measured, in our plane-wave PAW DFT code. Each is under its method's name: the screened hybrid HSE06; DD-r²SCAN, which is r²SCAN with a share of 1/ε∞ = 0.248 of unscreened exact exchange; the middle-range hybrid HISS; or plain r²SCAN, whose gap is too narrow. The cell has 168 sites, on r²SCAN's lattice, with one mean-value k-point and smooth cutoffs centred on 510 eV (HSE06 and HISS) and 540 eV (DD-r²SCAN and r²SCAN). Each charge's start came from a search of many sites, shapes and spins in r²SCAN and HSE06, on an earlier build. HSE06 relaxed those starts. To find two states that a downhill path joins, one charge's structure is then given the other charge and relaxed. Each method relaxed both states at those spins, and followed each along the line through the minima, with closed shells kept unpolarised. Lower electronic states were searched for at both minima's structures, and not at the other points. The points take a looser SCF tolerance than the default, which moved a test's energy by under 0.2 meV. Where the carrier leaves its orbital on the defect, the difference of the two curves is extended as a straight line. Levels have Kumagai and Oba's correction (Phys. Rev. B 89, 195205), and count from that method's own band edges. The ions beyond the cell are added, as a second vibration that a point charge displaces, to the relaxation energies, Huang–Rhys factors, light, barriers and cross-sections. Cross-sections follow Alkauskas, Yan and Van de Walle (Phys. Rev. B 90, 075202), on each method's anharmonic curves. All take HSE06's electron–phonon coupling with the bands within 26 meV of the edge, uncorrected for the cell's charge, and a point charge's Sommerfeld factor at HSE06's harmonic mean mass. That analysis is by our own code. There is no spin–orbit coupling, dispersion term, vibrational entropy or narrowing of the gap by vibrations.", "lab_check": {"result": "This kind missed most of the marks that were set before it was compared with measurements. Only its levels passed. The figures are HSE06's, mostly for Si, Ge and GaN, and no gate oxide or silicon nitride was checked.", "levels": "Passed in HSE06 and DD-r²SCAN, and missed in the other two. 55 of 57 were found, and missed by 0.13 eV on average (10% of the gap), and by up to 0.67. DD-r²SCAN's missed by 0.13, HISS's by 0.18 and r²SCAN's by 0.28. Differences within a host missed by 0.14 eV, which is 90% of their mean size, though those over 0.2 eV had the right sign in 93% of pairs. The only three in oxides (Ga₂O₃ and ZnO) were all about 0.4 eV too shallow (34 to 71% of their depth). HSE06's gaps of GaN and AlN are 8% too narrow, and the other hybrids' 5 to 16% too wide. Oxides' gaps may be further off.", "relaxation_energies": "Missed. 20 were too large by 0.17 eV on average (53% of the measured mean), as an offset and not a factor, and the other hybrids' were larger still. In GaN about 0.07 eV of that comes from how the measured ones are defined. Changes within a host were good to 28%, and those over 0.1 eV had the right sign in 96% of pairs. Ten phonon energies were 37% too low, largely as they leave out the ions beyond the cell.", "light": "Missed. All 16 energies were too low, by 0.45 eV on average (17%; DD-r²SCAN's missed by 12% and HISS's by 11%) and by up to 1.3 in ZnO, though changes over 0.2 eV within a host all had the right sign. Ten widths in GaN were within 11% on average, but their order was unreliable.", "cross_sections": "Missed badly. 30 of 44 got a value. The 16 that release under three times their relaxation energy were off by a median factor of 10, and by up to 10⁵. The other 14 were off by a median factor of about 6,000, and by up to 10¹⁰ or more, nearly all too low, as were all 7 at attractive centres.", "barriers": "Missed. The cross-sections' own had a value for only 11, which missed by 0.02 eV on average, or as much as their size. Of the 16 classical barriers on the curves, 8 were under 0.1 eV, and the rest were 0.12 to 2.3 eV. So a high barrier or a small cross-section here doesn't show that the real capture is slow."}, "known_error": "A random sample, of 69 levels of 25 defects, was repeated in HSE06 in a cell about twice as large, at one k-point. In gaps over 2 eV the levels moved by 0.3% of the gap on average, the relaxation energies by 1.5% of their mean and the barriers by 5% of theirs. In narrower gaps those were 1.3%, 7% and 27%, the last mostly in a few cases. Cross-sections typically moved under twofold, but at worst by over 10⁵ (in Ge). By the later, fuller set of those repeats, about one in nine distances between the minima, and one in seven Huang–Rhys factors, moved by 10% or more. Searching 26 crossings in all coordinates changed their barriers by about 20% of their mean, and lowered 5 by over 0.1 eV. In a small cell, VASP's HSE06 repeated 172 sums of the two relaxation energies to 0.3% of their mean in the wider gaps, and to 0.5% in the narrower. In one more it ended in another electronic state, and was 55% higher. A barrier that rests on an extended curve is rough. Searching 61 defects again, with three times the random moves, found a lower state at 7 of their 183 stable charges (4%).", "definitions": "Q is the mass-weighted distance along the straight line from the higher charge's minimum (x = 0) to the lower's (x = 1). A charge's relaxation energy is its energy at the other's structure above its own minimum. Its phonon energy is from the cell's curvature along Q about that minimum, and its Huang–Rhys factor counts the phonons in its relaxation. A barrier on the curves is the least classical energy at which the two states meet, with the carrier at its band's edge. Tunnelling or a crossing off the line can make a real activation energy far lower, and a repulsive centre's field adds to it. Marcus's is (released − λ)²/4λ, for the mean relaxation energy λ, where the two are within twofold. A capture is inverted if it releases more than the final charge's relaxation energy. Light's energies are vertical ones, between the level and that band's edge. They're given where they lie in the gap and both charges keep the carrier on the defect, and don't show that it glows. A width is at half height, for a Gaussian. It takes one vibration along the line for all those in the cell, and so is narrower than they would give wherever soft and stiff ones both take part. A cross-section is for direct capture by many phonons alone, into one final structure, and is the coefficient over √(3kT/m), with the density-of-states mass. It leaves out capture through excited or hydrogen-like states, other vibrations, Auger capture and light, so a real one can be far larger. The carrier is taken to be in its band, though many oxides trap holes by themselves. A host's atom between the sites, with an empty site beside it, has sometimes just swung aside by about 1 Å, with its bonds whole. A small v is a vacancy.", "notes_with_values_in_HSE06_unless_they_name_another_method": ["Some of these results are doubtful; see the notes after them."], "band_gap_eV": {"HSE06": 5.77, "DD-r²SCAN": 6.95, "HISS": 6.62, "r²SCAN": 4.99}, "level_above_valence_band_eV": {"HSE06": 0.5, "DD-r²SCAN": 0.89, "HISS": 0.77, "r²SCAN": -0.01}, "distance_between_the_minima_u½Å": {"HSE06": 1.6, "DD-r²SCAN": 1.44, "HISS": 1.42, "r²SCAN": 2.88}, "longest_move_of_an_atom_Å": {"HSE06": 0.32, "DD-r²SCAN": 0.27, "HISS": 0.25, "r²SCAN": 0.59}, "part_of_each_relaxation_energy_from_ions_beyond_the_cell_eV": 0.21, "states": [{"charge": 2, "net_spin_μB": 0, "structure_in_HSE06": "One C lies 0.83 Å from a 4-fold site of Si, with 3 N at 1.37 to 1.41 Å. One O lies 0.95 Å from a 3-fold site of N, with 1 N at 1.22 Å. Those two atoms are 2.23 Å apart.", "relaxation_is_a_rough_one_from_an_extended_curve_in": "r²SCAN", "relaxation_energy_eV": {"HSE06": 1.11, "DD-r²SCAN": 1.1, "HISS": 1.18, "r²SCAN": 1.43}, "phonon_energy_meV": {"HSE06": 59, "DD-r²SCAN": 62, "HISS": 64, "r²SCAN": 52}, "Huang_Rhys_factor": {"HSE06": 17.0, "DD-r²SCAN": 16.0, "HISS": 17.0, "r²SCAN": 25.0}}, {"charge": 1, "net_spin_μB": 1, "structure_in_HSE06": "One C lies 0.73 Å from a 4-fold site of Si, with 3 N at 1.39 to 1.43 Å. One O lies 0.93 Å from a 3-fold site of N, with 1 N at 1.28 Å. Those two atoms are 1.88 Å apart.", "relaxation_energy_eV": {"HSE06": 1.11, "DD-r²SCAN": 1.15, "HISS": 1.22, "r²SCAN": 1.04}, "phonon_energy_meV": {"HSE06": 53, "DD-r²SCAN": 62, "HISS": 67, "r²SCAN": 52}, "Huang_Rhys_factor": {"HSE06": 19.0, "DD-r²SCAN": 17.0, "HISS": 17.0, "r²SCAN": 18.0}}], "electron_capture": {"reaction": "C_Si–O_i(+2) + e⁻ → C_Si–O_i(+1)", "centre": "attractive", "energy_released_eV": {"HSE06": 5.27, "DD-r²SCAN": 6.07, "HISS": 5.86, "r²SCAN": 5.0}, "barrier_rests_on_an_extended_curve_in": "HSE06, DD-r²SCAN, HISS and r²SCAN", "barrier_on_the_curves_eV": {"HSE06": "over 2.5", "DD-r²SCAN": "over 2.5", "HISS": "over 2.5", "r²SCAN": "over 2.5"}, "Marcus's_barrier_eV": {"HSE06": "over 2.5", "DD-r²SCAN": "over 2.5", "HISS": "over 2.5", "r²SCAN": "over 2.5"}, "emitted_light_eV": {"HSE06": 4.16, "DD-r²SCAN": 4.92, "HISS": 4.64, "r²SCAN": 3.96}, "its_width_at_0_K_eV": {"HSE06": 0.63, "DD-r²SCAN": 0.67, "HISS": 0.7, "r²SCAN": 0.51}, "doubts_on_the_cross_section": "In HSE06 the capture releases over three times its relaxation energy, where one vibration gives far too little, and other routes usually take over. An attractive centre often captures much faster through its hydrogen-like states.", "direct_multiphonon_cross_section_at_300_K_cm²": {"HSE06": "under 1e-24", "DD-r²SCAN": "under 1e-24", "HISS": "under 1e-24"}, "in_HSE06": {"coupling_eV_per_u½Å": 0.021, "coupling_taken_at": "C_Si–O_i(+1)", "Sommerfeld_factor_at_300_K": 29.0}}, "hole_capture": {"reaction": "C_Si–O_i(+1) + h⁺ → C_Si–O_i(+2)", "centre": "repulsive", "energy_released_eV": {"HSE06": 0.5, "DD-r²SCAN": 0.89, "HISS": 0.77, "r²SCAN": -0.01}, "barrier_on_the_curves_eV": {"HSE06": 0.09, "DD-r²SCAN": 0.01, "HISS": 0.04}, "Marcus's_barrier_eV": {"HSE06": 0.08, "DD-r²SCAN": 0.01, "HISS": 0.04, "r²SCAN": 0.31}, "absorbed_light_that_frees_the_carrier_eV": {"HSE06": 1.61, "DD-r²SCAN": 2.03, "HISS": 1.99, "r²SCAN": 1.03}, "direct_multiphonon_cross_section_at_300_K_cm²": {"HSE06": 4.1e-20, "DD-r²SCAN": 4.9e-19, "HISS": 2e-19}, "its_range_among_the_hybrids_in_decades": 1.1, "in_HSE06": {"coupling_eV_per_u½Å": 0.03, "coupling_taken_at": "C_Si–O_i(+2)", "Sommerfeld_factor_at_300_K": 0.00019, "coefficient_at_300_K_cm³_per_s": 4.8e-13, "cross_section_cm²": {"150 K": 2e-21, "450 K": 2e-19}, "its_activation_energy_near_300_K_eV": 0.11}}, "agreement_between_methods": {"the_level_lies": {"in the gap's lower half": "HSE06, DD-r²SCAN and HISS", "outside the gap": "r²SCAN"}, "the_lower_barrier_on_the_curves_is": {"the hole's": "HSE06, DD-r²SCAN, HISS and r²SCAN"}, "the_electron's_capture_is": {"inverted": "HSE06, DD-r²SCAN, HISS and r²SCAN"}, "the_hole's_capture_is": {"not inverted": "HSE06, DD-r²SCAN, HISS and r²SCAN"}, "range_of_λ_among_the_hybrids_as_percent_of_its_mean": 8}, "atoms_in_HSE06": {"orbital_that_takes_the_carrier": "By Löwdin's projections at x = 0.5 and one k-point, which can make like atoms differ, it has 34% on N1 (mostly p), 31% on O1 (mostly p) and 9% on N5 (mostly p), and 2% on the half of the atoms that is furthest from the defect.", "columns": "atom | place at x = 0, in Å from the defect's middle | move to x = 1, in Å | moments at x = 0 and 1, in μB | Bader charges likewise", "nearest_atoms": ["C1 | 0.01 -1.04 0.40 | 0.00 0.09 -0.02 | 0.00 0.02 | 1.42 1.38", "O1 | -0.01 1.04 -0.40 | -0.10 -0.21 0.22 | 0.00 0.33 | -0.50 -0.61", "N1 | 0.20 1.91 0.43 | 0.00 -0.02 0.04 | 0.00 0.36 | -0.70 -1.02", "N2 | 1.38 -1.07 0.41 | 0.02 -0.01 0.00 | 0.00 0.01 | -1.84 -1.86", "N3 | -0.68 -0.94 1.60 | 0.00 0.01 0.01 | 0.00 0.04 | -1.79 -1.80", "N4 | -0.65 -1.09 -0.85 | 0.01 -0.07 -0.04 | 0.00 0.01 | -1.75 -1.78", "N5 | 0.16 1.46 -2.47 | 0.00 0.01 -0.02 | 0.00 0.04 | -2.18 -2.34", "Si1 | -1.42 2.75 0.46 | 0.06 -0.03 -0.02 | 0.00 0.02 | 3.18 3.19", "Si2 | 1.99 2.36 0.45 | -0.07 -0.03 -0.02 | 0.00 0.03 | 3.17 3.19", "Si3 | -2.28 -1.83 -1.00 | 0.02 -0.01 -0.01 | 0.00 0.00 | 3.19 3.19", "Si4 | 2.38 -1.41 1.88 | -0.01 0.00 -0.01 | 0.00 0.00 | 3.19 3.19", "N6 | 0.16 1.49 3.14 | 0.00 0.00 0.06 | 0.00 0.04 | -2.34 -2.36"]}, "curves_in_HSE06": {"columns": "x | Q in u½Å | the cell's energy in eV above its own minimum, of C_Si–O_i(+2) | of C_Si–O_i(+1). Brackets mark a point that the curve leaves out, as one charge's electrons are changing their state there or before it, and a dash one that wasn't obtained.", "points": ["-1.46 | -2.34 | 2.612 | (5.201)", "-1.09 | -1.75 | 1.415 | (3.786)", "-0.73 | -1.18 | 0.614 | 2.637", "-0.37 | -0.59 | 0.151 | 1.677", "0.00 | 0.00 | 0.000 | 0.903", "0.25 | 0.40 | 0.064 | 0.508", "0.50 | 0.80 | 0.249 | 0.225", "0.75 | 1.20 | 0.539 | 0.055", "1.00 | 1.60 | 0.908 | 0.000", "1.40 | 2.24 | (1.542) | 0.130", "1.86 | 2.98 | (2.158) | 0.589", "2.33 | 3.73 | – | 1.435", "2.76 | 4.42 | – | 2.689"]}, "host_crystal": {"primitive_cell_Å": ["0.0000 0.0000 -2.9061", "3.8027 -6.5865 0.0000", "-7.6055 0.0000 0.0000"], "supercell_matrix": [[0, 2, 1], [0, 1, -1], [-4, -1, 0]], "nearest_image_Å": 13.2, "means_over_directions_in_r²SCAN": {"optical_permittivity": 4.02, "static_permittivity": 7.75, "mean_longitudinal_optical_phonon_meV": 130}, "masses_of_one_band_and_valley_in_HSE06": {"electron": {"density_of_states": 0.71, "harmonic_mean": 0.47}, "hole": {"density_of_states": 1.0, "harmonic_mean": 0.96}}}, "notes_on_the_results": {"notes_with_values_in_HSE06_unless_they_name_another_method": ["The search for starts, in HSE06 or r²SCAN, met a state well under its own lowest C_Si–O_i(+2), at this charge or another, in which the host had rearranged further or another defect had formed. That state wasn't taken as a start.", "In the search for starts C_Si–O_i(+2) had another spin within 0.1 eV, so its spin is undecided.", "This C_Si–O_i(+1) lies 0.31 eV above the lowest that was found at that charge, and so is metastable. The level between the two charges' lowest states is at 0.19 eV from the valence band's edge.", "C_Si–O_i(+1) is never the lowest charge (a negative U), by at least 0.11 eV: +2 and 0 are equal at 0.08 eV from the valence band's edge.", "The search for starts, in HSE06 or r²SCAN, met a state well under its own lowest C_Si–O_i(+1), at this charge or another, in which the host had rearranged further or another defect had formed. That state wasn't taken as a start.", "In r²SCAN an atom ended over 0.25 Å from its start, so the values are for another structure than HSE06's.", "In r²SCAN the level lies outside the gap, so one of the two charges would give up its carrier to a band."]}, "run_times": ["HSE06 relaxation and search for lower electronic states in our DFT code, 4 runs (169 atoms): 19 to 24 s each on one H100.", "HSE06 in our DFT code: both charges' relaxations, the points of both curves, and the searches for lower electronic states (169 atoms): 156 s on one H100.", "HSE06 relaxation of the perfect supercell, and band edges in the primitive cell, in our DFT code (168 atoms): 12 s on one H200.", "HSE06 electron–phonon couplings with the band edges in our DFT code (169 atoms): 113 s on one H100.", "DD-r²SCAN in our DFT code: both charges' relaxations, the points of both curves, and the searches for lower electronic states (169 atoms): 223 s on one H100.", "DD-r²SCAN relaxation of the perfect supercell, and band edges in the primitive cell, in our DFT code (168 atoms): 16 s on one H200.", "HISS in our DFT code: both charges' relaxations, the points of both curves, and the searches for lower electronic states (169 atoms): 297 s on one H100.", "HISS relaxation of the perfect supercell, and band edges in the primitive cell, in our DFT code (168 atoms): 27 s on one H200.", "r²SCAN in our DFT code: both charges' relaxations, the points of both curves, and the searches for lower electronic states (169 atoms): 718 s on 32 vCPUs (AMD EPYC 9755).", "r²SCAN relaxation of the perfect supercell, and band edges in the primitive cell, in our DFT code (168 atoms): 9 s on 32 vCPUs (AMD EPYC)."]}